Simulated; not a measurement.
{"formula": "C4H3N5", "space_group": "P2_1/c", "property": "spin–orbit splittings at the band edges", "method": {"name": "r²SCAN with spin–orbit coupling", "program": "dft", "known_error": "In our tests on 11 semiconductors with no atom heavier than tellurium, r²SCAN's split-off energies were typically 5% under the measured ones (in Carrier and Wei, arXiv:cond-mat/0403409), while its gaps are usually too narrow, and its spin splittings have had only one test against measurement (Sakano et al., arXiv:1205.3005)."}, "notes": ["The bands, and so the gap, were made self-consistent with spin–orbit coupling, with no atom moved.", "The crystal has an inversion, which with time reversal keeps every level twofold, so no band's spins are split.", "Coordinates of k are in the reciprocal axes of the conventional cell.", "The remaining notes are on the crystal's structure and ground state.", "In a crystal of molecules, the gap in r²SCAN+rVV10 was typically 35 to 45% narrower than by G₀W₀ in our tests."], "structure": {"cell": {"a": 6.793, "b": 5.462, "c": 13.068, "beta": 99.42}, "sites": [["C", "4e", 0.149, 0.2293, 0.4019], ["C", "4e", 0.214, 0.1306, 0.2446], ["C", "4e", 0.2329, 0.008, 0.4449], ["C", "4e", 0.3096, 0.6544, 0.8826], ["H", "4e", 0.09, 0.1414, 0.9521], ["H", "4e", 0.2386, 0.5293, 0.0265], ["H", "4e", 0.3798, 0.6726, 0.4064], ["N", "4e", 0.1385, 0.207, 0.8038], ["N", "4e", 0.2277, 0.1418, 0.1442], ["N", "4e", 0.2977, 0.5874, 0.782], ["N", "4e", 0.3184, 0.5653, 0.6234], ["N", "4e", 0.3624, 0.7079, 0.704]], "relaxed_in": "r²SCAN+rVV10", "starting_structure": "a measured one from the Crystallography Open Database"}, "values": {"r²SCAN_gap_without_the_coupling_eV": 3.65, "r²SCAN_gap_with_the_coupling_eV": 3.65, "valence_top_at": "near k = (0.5, 0.42, 0)", "conduction_bottom_at": "near k = (0.5, 0.17, 0)", "valence_spin_splitting_meV": 0, "valence_spin_splitting_coefficient_α_eV_Å": 0, "conduction_spin_splitting_meV": 0, "conduction_spin_splitting_coefficient_α_eV_Å": 0}, "ground_state": {"method": "r²SCAN+rVV10", "program": "dft", "energy_above_hull_meV_per_atom": 354, "magnetic_order": "none"}, "notes_on_the_results": {"notes": ["Without the coupling, neither edge is a threefold level that lies clear of the other bands, so no split-off energy is given.", "The remaining notes are on the crystal's structure and ground state.", "Its volume ends 7% smaller than in the measured structure from which it began. The calculation leaves out thermal and zero-point expansion."]}, "run_times": {"this_property": ["r²SCAN single point, 2 runs (48 atoms): 7 s (24 k-points) and 15 s (105 k-points) on 16 vCPUs (Intel Xeon).", "r²SCAN single point with band energies, 3 runs (48 atoms, 24 k-points): from 8 s (bands at 15 k-points) to 19 s (bands at 76 k-points) on 16 vCPUs (AMD EPYC), summing to 38 s.", "r²SCAN+SOC single point with band energies (48 atoms, 24 k-points, with a search for the band edges over many further k-points): 18 s on 16 vCPUs (AMD EPYC).", "Together these used 21 vCPU-minutes."]}}